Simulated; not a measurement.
{"formula": "Sc2ZrIn3", "space_group": "P4/mmm", "property": "a calculation that gave no result", "of": {"calculation": "magnetocrystalline anisotropy", "settings": {"functional": "r2SCAN", "self-consistent": false}}, "method": {"name": "magnetocrystalline anisotropy, for the crystal as relaxed in r²SCAN", "program": "dft"}, "notes": ["The remaining notes are on the crystal's structure and ground state.", "r²SCAN can give a metal moments that are too large, or that the real one lacks, and can choose the wrong order."], "caution": "The crystal's structure or ground state is in some doubt; see the notes after the results.", "structure": {"cell": {"a": 3.164, "c": 13.251}, "sites": [["Sc", "2g", 0, 0, 0.332], ["Zr", "1a", 0, 0, 0], ["In", "1d", 0.5, 0.5, 0.5], ["In", "2h", 0.5, 0.5, 0.1669]], "relaxed_in": "r²SCAN", "starting_structure": "a calculated one from the Alexandria database"}, "ground_state": {"method": "r²SCAN", "program": "dft", "energy_above_hull_meV_per_atom": 1, "magnetic_order": "antiferromagnetic", "kind_of_order_is_decided_in_this_method": false}, "notes_on_the_results": {"notes": ["The anisotropy is not settled, since the spins' response to spin–orbit coupling could not be solved.", "The remaining notes are on the crystal's structure and ground state.", "The magnetic order is undecided, since the lowest states are too close to rank with confidence."]}, "run_times": {"this_calculation": ["r²SCAN single point with force-theorem magnetic anisotropy, stopped by an error (6 atoms, 288 k-points, spin-polarised): 30 s on 16 vCPUs (AMD EPYC)."]}}